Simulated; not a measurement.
{"formula": "BiCr3(BO3)4", "space_group": "R32", "property": "piezoelectric response", "method": {"name": "r²SCAN+U (U = 1 eV on Cr), from the Berry phases and stresses of strained cells, the Born charges and the vibrations at Γ, at 0 K, with those charges from Berry phases, and with the electronic permittivity in HSE06, in its magnetic order", "program": "dft", "known_error": "In our tests of r²SCAN on three crystals like wurtzite, d₃₃ was 2 to 20% from the measured one, and a soft crystal's coefficients, or those whose electrons' and atoms' parts largely cancel, can be much further off; none of those tests was on a magnet."}, "notes": ["Perturbation theory here doesn't take r²SCAN with spin, so the electronic permittivity, on which k² and g rest in part, is HSE06's. In our tests HSE06's electronic permittivity was 5% below the measured one in MnO, and 7 to 25% below PBEsol+U's in four oxides.", "The coefficients are the independent ones of one domain, in Voigt's notation, with x along a and y in the plane of a and b. e is for a held strain, and d for a free crystal. Both change sign in the inverted crystal.", "The values leave out spin–orbit coupling.", "The remaining notes are on the crystal's structure and ground state.", "In our tests on oxides, the gap in r²SCAN with a U missed measured ones by 0.5 eV on average, and was about as often too wide as too narrow.", "With spin–orbit coupling a gap in r²SCAN+U is usually too narrow, so it needn't be nearer the real one than the gap without.", "r²SCAN+U can choose the wrong magnetic order, or give one to a crystal that really has none."], "values": {"largest_longitudinal_e_C_per_m2": 0.24, "largest_longitudinal_d_pC_per_N": 2.0, "largest_shear_d_pC_per_N": 5.7, "size_of_hydrostatic_d_pC_per_N": 0.0, "largest_longitudinal_g_mV_m_per_N": 20.2, "largest_thickness_coupling_k2_percent": 0.1, "largest_shear_thickness_coupling_k2_percent": 1.1, "largest_clamped_film_e31f_C_per_m2": 0.48, "largest_harvesting_figure_GPa": 2.3, "e_C_per_m2": {"e11": 0.24, "e14": -0.21}, "d_pC_per_N": {"d11": 2.0, "d14": -5.0}, "elastic_constants_GPa": {"C11": 378, "C12": 171, "C13": 119, "C33": 218, "C44": 72.8, "C14": 37.0}}, "structure": {"cell": {"a": 9.535, "c": 7.522}, "sites": [["Bi", "3a", 0, 0, 0], ["Cr", "9d", 0.5562, 0, 0], ["B", "3b", 0, 0, 0.5], ["B", "9e", 0.4431, 0, 0.5], ["O", "9e", 0.5879, 0, 0.5], ["O", "9e", 0.8552, 0, 0.5], ["O", "18f", 0.03, 0.218, 0.185]], "relaxed_in": "r²SCAN+U (U = 1 eV on Cr)", "starting_structure": "a calculated one from the Alexandria database"}, "ground_state": {"method": "r²SCAN+U", "program": "dft", "energy_above_hull_meV_per_atom": 7, "magnetic_order": "ferromagnetic"}, "notes_on_the_results": {"notes": ["The longitudinal e is largest in size along a, at +0.24 C/m². Of that, −0.41 comes from the electrons with the atoms held, and +0.65 from the atoms' shifts, to which the vibration at 90 cm⁻¹ (57% Bi, 22% O and 17% Cr, by kinetic energy) gives +0.51.", "A plate's most nearly longitudinal thickness vibration has a coupling k² of up to 0.1%, with the plate's normal along a. Along it, the static permittivity with the cell held is 11.2, and the stiffness against stretching is 378 GPa. A shear thickness vibration's k² is up to 1.1%, with the normal along (x, y, z) = (0.00, −0.85, 0.52). Its motion is along (x, y, z) = (1.00, 0.00, 0.00), with an e of 0.27 C/m² in size and a stiffness at zero field of 62.2 GPa. The static permittivity along that normal is 11.7.", "In a film that its substrate holds in the plane, the transverse coefficient e₃₁,f, which is the charge on its faces for a stretch in the plane, is up to 0.48 C/m² in size, with the film's normal along a. With that normal, e₃₁,f is −0.48 C/m² for a stretch along (x, y, z) = (0.00, 0.86, 0.50), against +0.06 for one across that. Of the −0.48, +0.50 comes from the electrons with the atoms held, and −0.98 from the atoms' shifts, to which the vibration at 90 cm⁻¹ (57% Bi, 22% O and 17% Cr, by kinetic energy) gives −0.85. The harvesting figure e₃₁,f²/ε is up to 2.3 GPa, with the normal along a, where the film's relative permittivity is 11.2.", "In size, the largest longitudinal d is 2.0 pC/N, along a. The largest voltage coefficient g of a plate with electrodes on its faces, which is d over the free crystal's permittivity, both along its normal, is 20.2 mV m/N, along a. The largest shear coefficient of any cut is 5.7 pC/N in size, with the field along (x, y, z) = (0.00, 0.94, 0.33), and the shear in the plane normal to the field. The crystal isn't polar, so an equal pressure on all sides gives no polarisation.", "For comparison, the crystal was relaxed again and calculated wholly in PBEsol, with a U of 2.8 eV on Cr. Its volume there is 0.4% smaller. Its gap on the k-mesh is then 2.47 eV. That gives a largest longitudinal e of 0.30 C/m² and d of 2.9 pC/N. That relaxation, and any run in PBEsol with phonons or Berry phases, count in this record's times, but not in its values."]}, "run_times": {"this_property": ["r²SCAN+U finite-difference Γ-point phonons with their ground state (20 atoms, 54 k-points, spin-polarised): 98 s on 16 vCPUs (AMD EPYC).", "r²SCAN+U single point with Berry-phase polarisation, 14 runs (20 atoms, 4×4×4 k-mesh, spin-polarised): 25 to 50 s each on 4 vCPUs (Intel Xeon), summing to 9.6 min.", "r²SCAN+U single point with Berry-phase polarisation, 16 runs (20 atoms, 4×4×4 k-mesh, spin-polarised): 9 to 24 s each on 16 vCPUs, summing to 5.2 min.", "HSE06 single point (20 atoms, 3×3×3 k-mesh, spin-polarised): 32 s on 16 vCPUs (Intel Xeon).", "HSE06 DFPT permittivity and Born charges with their ground state (20 atoms, 3×3×3 k-mesh, further k-points of its own for the field's response, spin-polarised): 4.1 min on 32 vCPUs (Intel Xeon).", "PBEsol+U single point, 2 runs (20 atoms, spin-polarised): 16 s (54 k-points) and 36 s (6×6×6 k-mesh) on 4 vCPUs (AMD EPYC).", "PBEsol+U relaxation (20 atoms, 54 k-points, spin-polarised, 5 steps): 26 s on 4 vCPUs (AMD EPYC).", "PBEsol+U single point with band energies, 2 runs (20 atoms, 6×6×6 k-mesh, spin-polarised): 16 s (bands at 37 k-points) and 20 s (bands at 63 k-points) on 16 vCPUs (AMD EPYC).", "PBEsol+U single point with band energies (20 atoms, 6×6×6 k-mesh, bands at 12 k-points, spin-polarised): 38 s on 4 vCPUs (AMD EPYC).", "PBEsol+U DFPT Γ-point phonons, permittivity and Born charges with their ground state (20 atoms, 100 k-points, further k-points of its own for the field's response, spin-polarised): 2.2 min on 16 vCPUs (Intel Xeon).", "PBEsol+U single point with Berry-phase polarisation, 5 runs (20 atoms, 4×4×4 k-mesh, spin-polarised): 27 to 39 s each on 4 vCPUs (Intel Xeon), summing to 3.0 min.", "Together these used 5.9 vCPU-hours."]}}